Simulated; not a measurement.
{"formula": "TaRh2Au", "space_group": "Pmmn", "property": "electric field gradients and quadrupole couplings", "method": {"name": "r²SCAN", "program": "dft", "known_error": "These runs use's own PAW data, which differ from the ground state's."}, "notes": ["The gradients are for atoms at rest. Vzz is the tensor's principal value of largest size. A coupling is the size of eQVzz/h, for the isotope's tabulated quadrupole moment Q (Stone, IAEA, INDC(NDS)-0833, 2021).", "Spin–orbit coupling is left out, which can move the gradients at and beside Ta and Au. In our tests it moved some heavy elements' by next to nothing, and Bi's in Bi₂Se₃ by over half."], "caution": "Some of these results are doubtful; see the notes after them.", "structure": {"origin_choice": 2, "cell": {"a": 4.467, "b": 5.768, "c": 4.754}, "sites": [["Ta", "2a", 0.25, 0.25, 0.1941], ["Rh", "4e", 0.25, 0.0035, 0.6805], ["Au", "2b", 0.25, 0.75, 0.178]], "relaxed_in": "r²SCAN", "starting_structure": "a calculated one from the Alexandria database"}, "values": {"sites": {"Ta": {"Vzz_1e21_V_per_m2": 3.61, "asymmetry": 0.96, "isotope": "181Ta", "quadrupole_coupling_size_MHz": 277, "highest_NQR_line_MHz": 53.5}, "Rh": {"Vzz_1e21_V_per_m2": -3.59, "asymmetry": 0.02}, "Au": {"Vzz_1e21_V_per_m2": 5.5, "asymmetry": 0.81, "Vzz_axis": "along b (towards a neighbouring Ta)", "isotope": "197Au", "quadrupole_coupling_size_MHz": 72.8, "highest_NQR_line_MHz": 40.2}}}, "ground_state": {"method": "r²SCAN", "program": "dft", "energy_above_hull_meV_per_atom": 36, "magnetic_order": "none"}, "notes_on_the_results": {"notes": ["By Löwdin's projections in the DFT code, Au's d orbitals hold 9.52 electrons, and dxy + dx²−y² − (dxz + dyz)/2 − dz² is +0.02, with z along the axis of Vzz. These counts move charge from anions to cations, so they compare only between sites with like neighbours, and to about 0.03 electron. A positive imbalance makes Vzz more positive, but uneven p orbitals, which aren't counted, often outweigh it.", "The gradient at Au is less sure than the known error says. Those of linear gold(I) were 11 to 38% too small, and those of square-planar gold(III) up to 1.9 mm/s off, most of all where the measured one is near zero.", "At Ta and Rh, a coarser mesh of k-points may change the gradient by up to a quarter, or by 0.04 × 10²¹ V/m² where it is small.", "Where the asymmetry is near 1, Vzz's sign and axis say little."]}, "run_times": {"this_property": ["r²SCAN single point with electric field gradients (8 atoms, 3,120 k-points): 3.9 min on 4 vCPUs (Intel Xeon).", "r²SCAN single point with electric field gradients on a coarser k-mesh as a check (8 atoms, 1,540 k-points): 78 s on 4 vCPUs (Intel Xeon).", "r²SCAN single point (8 atoms, 672 k-points): 27 s on 4 vCPUs (Intel Xeon).", "Together these used 22 vCPU-minutes."]}}